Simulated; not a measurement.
{"formula": "MgCdIn2Cl6", "space_group": "P4mm", "property": "spin–orbit splittings at the band edges", "method": {"name": "r²SCAN with spin–orbit coupling", "program": "dft", "known_error": "In our tests on 11 semiconductors with no atom heavier than tellurium, r²SCAN's split-off energies were typically 5% under the measured ones (in Carrier and Wei, arXiv:cond-mat/0403409), while its gaps are usually too narrow, and its spin splittings have had only one test against measurement (Sakano et al., arXiv:1205.3005)."}, "notes": ["The bands, and so the gap, were made self-consistent with spin–orbit coupling, with no atom moved.", "The remaining notes are on the crystal's structure and ground state.", "The gap of a halide in r²SCAN+rVV10 is typically 25 to 35% too narrow, by our tests."], "caution": "The crystal's structure or ground state is in some doubt; see the notes after the results.", "structure": {"cell": {"a": 7.143, "c": 5.076}, "sites": [["Mg", "1a", 0, 0, 0], ["Cd", "1b", 0.5, 0.5, 0.0028], ["In", "2c", 0.5, 0, 0.5641], ["Cl", "1a", 0, 0, 0.4874], ["Cl", "1b", 0.5, 0.5, 0.496], ["Cl", "4d", 0.2434, 0.2434, 0.9727]], "relaxed_in": "r²SCAN+rVV10", "starting_structure": "a calculated one from the Alexandria database"}, "values": {"r²SCAN_gap_without_the_coupling_eV": 2.95, "r²SCAN_gap_with_the_coupling_eV": 2.94, "valence_top_at": "M", "conduction_bottom_at": "Γ", "valence_spin_splitting_meV": 0, "valence_spin_splitting_coefficient_α_eV_Å": "under 0.05", "conduction_spin_splitting_meV": 0, "conduction_spin_splitting_coefficient_α_eV_Å": "under 0.05"}, "ground_state": {"method": "r²SCAN+rVV10", "program": "dft", "energy_above_hull_meV_per_atom": 44, "magnetic_order": "none"}, "notes_on_the_results": {"notes": ["Without the coupling, neither edge is a threefold level that lies clear of the other bands, so no split-off energy is given.", "Spins at the valence edge: the band's two branches lie within 1 meV of each other. Near M they have no splitting that is linear in k, or one with a coefficient under 0.05 eV Å. The fit gives about 0.028, which is too small to be resolved here.", "Spins at the conduction edge: the band's two branches lie within 1 meV of each other. Near Γ they have no splitting that is linear in k, or one with a coefficient under 0.05 eV Å.", "The remaining notes are on the crystal's structure and ground state.", "The crystal's relaxation moved far from the starting structure."]}, "run_times": {"this_property": ["r²SCAN single point, 2 runs (10 atoms): 11 s (48 k-points) and 21 s (144 k-points) on 4 vCPUs (Intel Xeon).", "r²SCAN single point with band energies, 2 runs (10 atoms, 48 k-points): 11 s (bands at 15 k-points) and 26 s (bands at 48 k-points) on 4 vCPUs (Intel Xeon).", "r²SCAN+SOC single point with band energies (10 atoms, 48 k-points, with a search for the band edges over many further k-points): 37 s on 16 vCPUs (Intel Xeon).", "Together these used 14 vCPU-minutes."]}}